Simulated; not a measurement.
{"formula": "ZnSe", "space_group": "F-43m", "property": "point defect", "of": {"defect": "Se on Zn's site"}, "method": {"name": "HSE06 supercell at one k-point, with the atoms relaxed from where r²SCAN left them after a search in PBEsol, and corrected for its size, with r²SCAN's changes of energy in a larger supercell of 128 atoms", "program": "VASP 6.6.1, with our DFT code for the band gap and the permittivities, and pydefect 0.10.1 for the correction", "known_error": "This sort of defect wasn't checked systematically, but donors' levels deeper than 0.1 eV were 0.3 eV from measured ones on average, and anion vacancies' 0.5 eV; those tests had no larger supercell and no relaxation in the hybrid."}, "notes": ["Only the nearest neighbours are listed, so longer bonds may be left out.", "The remaining notes are on the crystal's structure and ground state.", "The gap in r²SCAN is typically 20 to 30% too narrow, by our tests."], "caution": "Some of these results are doubtful; see the notes after them.", "structure": {"cell": {"a": 5.666}, "sites": [["Zn", "4a", 0, 0, 0], ["Se", "4c", 0.25, 0.25, 0.25]], "relaxed_in": "r²SCAN", "starting_structure": "a measured one from the Crystallography Open Database"}, "values": {"host_band_gap_eV": 2.42, "stable_charges": [2, 1, 0, -1, -2], "transition_levels": [{"charges": "+2/+1", "above_valence_band_eV": 0.27, "below_conduction_band_eV": 2.15}, {"charges": "+1/0", "above_valence_band_eV": 0.64, "below_conduction_band_eV": 1.77}, {"charges": "0/-1", "above_valence_band_eV": 1.89, "below_conduction_band_eV": 0.52}, {"charges": "-1/-2", "above_valence_band_eV": 1.97, "below_conduction_band_eV": 0.45}], "capture_of_a_carrier": {"charge_before": 1, "captures": "electron", "zero_phonon_line_eV": 1.77, "relaxation_energy_eV": 0.5, "mean_phonon_energy_meV": 23, "huang_rhys_factor": null, "classical_barrier_to_nonradiative_capture_eV": 0.82, "emission_peak_if_radiative_eV": 1.27, "emission_width_at_300_K_eV": 0.39}}, "ground_state": {"method": "r²SCAN", "program": "our DFT code", "energy_above_hull_meV_per_atom": 0, "magnetic_order": "none"}, "notes_on_the_results": {"notes": ["Charges from +4 to −2 were calculated, in a supercell of 54 atoms whose images lie 12.0 Å apart. There, at one mean-value k-point, away from Γ, VASP relaxed 27 defect structures with PBEsol, and then, with r²SCAN, the best at each charge that the defect held. A relaxation stops, often at its first step in the second functional, once it is predicted to gain under 4 meV more in the first or 8 meV in the second, and that gain is counted. One that runs out of steps may have up to 50 meV left. The size correction (after Kumagai and Oba) uses a static permittivity of 9.5.", "VASP then relaxed the perfect cell and five of the defect's structures in HSE06, on the same lattice. The perfect cell's atoms hardly moved. The valence-band top is the perfect cell's highest level, moved by r²SCAN's step from its k-point to the true top, and the gap of 2.4 eV is HSE06's by our DFT code.", "With r²SCAN, VASP also relaxed the states that are stable or nearly so in a larger supercell, of 128 atoms whose images lie 16.0 Å apart, and corrected them likewise. That changed their energies by +0.06 eV at +2, +0.11 eV at +1, +0.05 eV at 0, +0.22 eV at −1 and +0.27 eV at −2. HSE06 wasn't run in that cell, and its energies at those charges are given the same changes. A still larger cell might move a level by up to as much again, either way.", "As the Fermi level rises through the gap, the defect's charge goes from +2 to +1, then 0, then −1, then −2. (+2/+1) lies 0.27 eV above the valence-band top and 2.15 eV below the conduction-band bottom. (+1/0) lies 0.64 eV above the valence-band top and 1.77 eV below the conduction-band bottom. (0/−1) lies 1.89 eV above the valence-band top and 0.52 eV below the conduction-band bottom. (−1/−2) lies 1.97 eV above the valence-band top and 0.45 eV below the conduction-band bottom.", "Counting from the valence-band top, the study from r²SCAN's energies, in the same gap, has (+2/+1) at 0.21 eV; (+1/0) at 0.67 eV; (0/−1) at 1.79 eV; (−1/−2) at 1.91 eV.", "At a charge of +2, it has 4 Se at 2.45 to 2.65 Å, where Zn had 4 Se at 2.45 Å. At a charge of +1, with one unpaired electron and 85% of the atoms' spin on two Se, it has 4 Se at 2.47 to 3.00 Å, where Zn had 4 Se at 2.45 Å, and lies 0.6 Å off the site. At a charge of 0, it has 3 Se at 2.46 to 2.57 Å, where Zn had 4 Se at 2.45 Å (of which 1 Se is now 3.26 Å away), and lies 0.9 Å off the site. At a charge of −1, with one unpaired electron and 66% of the atoms' spin on one Se, it has 3 Se at 2.52 to 3.06 Å, where Zn had 4 Se at 2.45 Å (of which 1 Se is now 3.25 Å away), and lies 1.3 Å off the site. At a charge of −2, it has 2 Se at 2.49 to 2.73 Å and 2 Zn at 2.53 Å, where Zn had 4 Se at 2.45 Å (of which 2 Se are now 3.41 Å away), and lies 1.6 Å off the site, and one Se atom has moved 1.3 Å away from the defect's site.", "The defect's own relaxation in HSE06 gained 0.04 eV at +2, 0.02 eV at +1, 0.01 eV at 0, 0.01 eV at −1 and 0.02 eV at −2.", "At a charge of +1 the defect can capture an electron from the conduction-band bottom, which frees 1.77 eV. The atoms then move, by 11.1 amu^½ Å in mass-weighted distance, and give 0.50 eV to phonons, so the emission peaks at 1.27 eV. Of that relaxation, 0.09 eV is the correction for the cell's size, mostly for the ions' polarisation beyond it. The motion and its forces are only those within the cell. By the forces that set off that motion, the phonons' mean energy is 23 meV, and so the Huang–Rhys factor is 22. That makes the band 0.25 eV wide at half its height in the cold, and 0.39 eV at 300 K. The two states' parabolas cross 0.82 eV up, which is the classical barrier to capture without light. Any error in HSE06's gap passes into these energies. Stiff modes rule the phonons' mean energy, and far softer ones the atoms' motion, so that Huang–Rhys factor can't be trusted. In our one test, HSE06 put the emission of C in GaN 0.6 eV too low.", "That near the valence-band top, and at so high a charge, (+2/+1) may not lie in the gap at all, given the error of the correction for the cell's size.", "The charge −1 is stable by only 0.04 eV, which is within this method's error, so it may not be stable at all. HSE06 often makes so wide a gap too narrow, by a few tenths of an eV or, in the widest, by over 2 eV, so levels may lie further from one edge or both than is given, and one just inside the true gap may be missed."]}, "run_times": {"this_property": ["Our DFT code, r²SCAN single point (2 atoms, 6×6×6 k-mesh): 4 s on 4 vCPUs (Intel Xeon).", "Our DFT code, HSE06 single point (2 atoms, 6×6×6 k-mesh): 4 s on 16 vCPUs (Intel Xeon).", "Our DFT code, r²SCAN single point with band energies (2 atoms, 7×7×7 k-mesh, bands at 4 k-points): 4 s on 4 vCPUs (Intel Xeon).", "Our DFT code, r²SCAN DFPT Γ-point phonons, permittivity and Born charges with their ground state (2 atoms, 7×7×7 k-mesh, 10×10×10 k-mesh for the density and further k-points of its own for the field's response): 21 s on 4 vCPUs (Intel Xeon).", "pydefect, finite-size charge corrections, 34 runs: 1 to 4 s each on 4 vCPUs, summing to 72 s.", "Its runs, timed or not, include those on the perfect crystal, and the semilocal search for the defect's structures."]}}